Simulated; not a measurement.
{"formula": "Rb4Cd2PbGe", "space_group": "Amm2", "property": "band gap", "method": {"name": "HSE06, without phonons or spin–orbit coupling, but for the values that name the coupling", "program": "dft", "known_error": "In our tests on 27 semiconductors to which it gave under 1 eV, HSE06 missed the measured gap by 0.2 eV on average."}, "notes": ["The change that spin–orbit coupling makes to the gap is from HSE06 made self-consistent with it.", "Coordinates of k are in the reciprocal axes of the conventional cell."], "values": {"band_gap_eV": 0.47, "gap_type": "indirect", "valence_top_at": "zone-boundary point k = (0, 1, 0)", "conduction_bottom_at": "Γ", "least_direct_gap_eV": 0.63, "least_direct_gap_at": "Γ", "band_gap_with_spin_orbit_eV": 0.44, "least_direct_gap_with_spin_orbit_eV": 0.57}, "structure": {"cell": {"a": 6.68, "b": 11.292, "c": 8.546}, "sites": [["Rb", "4d", 0, 0.1665, 0], ["Rb", "4e", 0.5, 0.1733, 0.2867], ["Cd", "4c", 0.2624, 0, 0.6619], ["Pb", "2a", 0, 0, 0.4002], ["Ge", "2b", 0.5, 0, 0.9043]], "relaxed_in": "r²SCAN", "starting_structure": "a calculated one from the Open Quantum Materials Database"}, "ground_state": {"method": "r²SCAN", "program": "dft", "energy_above_hull_meV_per_atom": 2, "band_gap_eV": 0.35, "band_gap_with_spin_orbit_eV": 0.33, "magnetic_order": "none"}, "notes_on_the_results": {"notes": ["The coupling changes the ground state's gap by at most a third, and on average narrows its direct gaps by under a third of the least one, so the bands are taken not to be inverted by it."]}, "run_times": {"this_property": ["HSE06 single point with band energies, 3 runs (8 atoms): from 29 s (36 k-points, bands at 5 k-points) to 33 s (3×3×3 k-mesh, bands at 6 k-points) on 16 vCPUs (Intel Xeon), summing to 94 s.", "HSE06+SOC single point with band energies, 2 runs (8 atoms, 36 k-points): 1.7 min (bands at 3 k-points) and 2.6 min (bands at 1 k-point) on 32 vCPUs (Intel Xeon).", "Together these used 2.7 vCPU-hours."]}}